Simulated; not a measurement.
{"formula": "AgAu(CN)4", "space_group": "P2/c", "property": "relaxed structure and formation energy", "method": {"name": "r²SCAN", "program": "our DFT code", "known_error": "On compounds other than oxides and halides in our tests, it missed measured formation enthalpies by 0.06 eV per atom and volumes by 1.6% on average. Its competing phases and elements may have used any of our builds. Put on one zero, their energies agreed within 0.13 meV per atom in nine of ten, but about one magnetic run in fifty ended in another state."}, "notes": ["A learned potential took the relaxation's first steps, and DFT finished it. No distortion of lower symmetry was looked for, except any that an order of spins or orbitals brings, so the crystal may be unstable against one.", "The values with spin–orbit coupling rest on a further run, with no atom moved. All the others leave it out. In our tests on six compounds, our DFT code and VASP differed by 0.01 eV per atom on average in the coupling's effect on the formation energy.", "The hull is built from a list of measured and predicted phases of these elements, in the same method. Most of those were relaxed by a learned potential and then loosely by DFT, which in a few left the potential's cell as it was.", "In our tests the cohesive energies of 22 transition metals missed by 0.4 eV per atom on average, and a compound carries its elements' errors in proportion.", "A label such as C1 counts that element's sites, in the structure's order.", "Our list of phases has no other structure of this formula, so none was compared.", "The gap in r²SCAN is typically 20 to 30% too narrow, by our tests."], "values": {"formation_energy_eV_per_atom": 0.564, "energy_above_hull_meV_per_atom": 586, "cohesive_energy_eV_per_atom": 5.03, "band_gap_eV": 2.91, "gap_is_direct": false, "least_direct_gap_eV": 3.04, "density_g_per_cm3": 3.46, "volume_Å3_per_atom": 19.65, "magnetic_order": "none", "formation_energy_with_spin_orbit_eV_per_atom": 0.554, "band_gap_with_spin_orbit_eV": 2.84, "least_direct_gap_with_spin_orbit_eV": 2.95, "dimensions_of_bonding": 3, "is_polar": false, "nearest_neighbours_Å": {"C–N": 1.15, "Au–C": 1.99, "Ag–N": 2.19}, "neighbours": {"Ag": "4 N (2 at 2.19 and 2 at 2.30 Å) [AgN₄, with angles of 97, 104, 106 and 134°]", "Au": "4 C (2 at 1.99 and 2 at 2.00 Å) [AuC₄ square]", "C1": "1 N at 1.15 Å and 1 Au at 1.99 Å (N–C–Au 179°)", "C2": "1 N at 1.15 Å and 1 Au at 2.00 Å (N–C–Au 177°)", "N1": "1 C at 1.15 Å and 1 Ag at 2.19 Å (C–N–Ag 165°)", "N2": "1 C at 1.15 Å and 1 Ag at 2.30 Å (C–N–Ag 167°)"}, "shortest_distances_of_other_pairs_Å": {"Ag–Au": 3.86}, "lowest_mixture_of_other_formulas": [{"formula": "N2", "space_group": "Pa-3", "share_of_atoms": 0.4, "formation_energy_eV_per_atom": -0.016, "structure_is_from": "the Materials Project"}, {"formula": "C", "share_of_atoms": 0.4}, {"formula": "AgAu", "space_group": "P4/mmm", "share_of_atoms": 0.2, "formation_energy_eV_per_atom": -0.079, "structure_is_by_analogy": true}], "energy_above_that_mixture_meV_per_atom": 586}, "structure": {"cell": {"a": 6.072, "b": 5.245, "c": 13.075, "beta": 109.3}, "sites": [["Ag", "2e", 0, 0.2645, 0.25], ["Au", "2b", 0.5, 0.5, 0], ["C", "4g", 0.3043, 0.4578, 0.095], ["C", "4g", 0.3368, 0.2043, 0.9109], ["N", "4g", 0.1916, 0.4282, 0.1498], ["N", "4g", 0.2477, 0.0266, 0.8628]], "relaxed_in": "r²SCAN", "before_relaxation": {"source": "a calculated one from the Materials Cloud three-dimensional crystals database, as copied in the data set Massive Atomic Diversity", "space_group": "P2/c", "cell": {"a": 5.894, "b": 5.409, "c": 12.918, "beta": 109.12}, "sites": [["Ag", "2e", 0, 0.2283, 0.25], ["Au", "2b", 0.5, 0.5, 0], ["C", "4g", 0.3023, 0.4429, 0.0958], ["C", "4g", 0.3427, 0.2117, 0.9102], ["N", "4g", 0.1862, 0.4025, 0.1513], ["N", "4g", 0.2516, 0.0387, 0.8604]]}}, "notes_on_the_results": {"notes": ["The formation energy is relative to fcc Ag, fcc Au, graphite and N₂ molecules.", "No moments survive from a start with parallel spins.", "The band gap is indirect, from the zone-boundary point k = (0.5, 0, 0) to a point near k = (0.11, 0, 0.33). The least direct gap lies at a point near k = (0.15, 0, 0.34). Here k is in the reciprocal axes of the conventional cell."]}, "run_times": {"relaxation_and_ground_state": ["Our DFT code, r²SCAN single point, 3 runs (20 atoms): from 12 s (24 k-points, spin-polarised) to 23 s (100 k-points) on 4 vCPUs, summing to 51 s.", "Our DFT code, r²SCAN relaxation (20 atoms, 24 k-points, 8 steps): 36 s on 4 vCPUs (Intel Xeon 6975P-C).", "Our DFT code, r²SCAN single point with band energies, 2 runs (20 atoms, 24 k-points): 19 s (bands at 16 k-points) and 32 s (bands at 72 k-points) on 4 vCPUs (Intel Xeon).", "Our DFT code, r²SCAN+SOC single point with band energies (20 atoms, 18 k-points, bands at 14 k-points): 20 s on 16 vCPUs (Intel Xeon).", "Together these used 15 vCPU-minutes."]}}